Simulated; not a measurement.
{"formula": "ZnSnAs2", "space_group": "I-42d", "property": "sound speeds, the Debye temperature, and rough estimates of the thermal conductivity", "method": {"name": "Christoffel's equation for sound, starting from the crystal as relaxed in vdW-DF3-opt2", "program": "VASP 6.6.1", "run_in": "vdW-DF3-opt2", "by_quantity": ["Debye temperature, longitudinal speed of sound, transverse speed of sound: vdW-DF3-opt2, from the elastic constants"], "in_general": "The elastic constants, from strained cells in the ground state's own method, give the speeds and the Debye temperature. Cahill's model gives the conductivity of a glass, and Slack's formula a rough one for the crystal, with no scattering calculated and the anharmonicity guessed from Poisson's ratio. In our test on 51 measured crystals, with r²SCAN's elastic constants, Slack's was typically off by a factor of 2.6, either way. The ground state's own program gives the stresses. Our own scripts fit the elastic constants to them, and apply the published formulas."}, "values": {"longitudinal_sound_speed_of_a_polycrystal_in_km/s": 4.25, "shear_sound_speed_of_a_polycrystal_in_km/s": 2.39, "Debye_mean_of_the_sound_speeds_in_km/s": 2.63, "highest_sound_speed_in_any_direction_in_km/s": 4.53, "lowest_sound_speed_in_any_direction_in_km/s": 1.91, "acoustic_impedance_of_a_polycrystal_in_MRayl": 22.9, "Debye_temperature_from_the_elastic_constants_in_K": 266, "least_lattice_thermal_conductivity_at_300_K_by_Cahill's_model_in_W/(m_K)": 0.55, "lattice_thermal_conductivity_at_300_K_by_Slack's_formula_in_W/(m_K)": null}, "structure": {"cell": {"a": 5.888, "c": 11.836}, "sites": [["Zn", "4a", 0, 0, 0], ["Sn", "4b", 0, 0, 0.5], ["As", "8d", 0.2249, 0.25, 0.125]], "relaxed_in": "vdW-DF3-opt2", "starting_structure": "a measured one from the Crystallography Open Database"}, "notes_on_the_results": {"notes": ["Sound, from the elastic constants by VASP's vdW-DF3-opt2: in a polycrystal 4.25 km/s lengthwise and 2.39 in shear, from a bulk modulus of 56.3 GPa, a shear modulus of 30.8 GPa and a density of 5.40 g/cm³. Its acoustic impedance is 22.9 MRayl.", "The three waves' speeds in km/s are 3.91, 2.75 and 2.75 along a; 3.97, 2.75 and 2.75 along c. Over all directions they range from 1.91 to 4.53.", "Debye temperature: 266 K, from a mean speed of 2.63 km/s, which is over the single crystal's directions and weights the slowest waves most.", "Cahill's model gives 0.55 W/(m K) at 300 K for the conductivity that its lattice would have as a glass, which is roughly the least that it could have.", "In vdW-DF3-opt2 it is a metal, whose electrons carry and scatter heat, so Slack's estimate is left out."]}, "run_times": {"this_calculation": ["The learned potential PET-OMat, finite-difference Hessian to precondition DFT's relaxation, 4 runs (8 atoms): 9 to 10 s each on 4 vCPUs (AMD EPYC), summing to 37 s.", "VASP, vdW-DF3-opt2 relaxation in a fixed cell for the elastic constants, 4 runs (8 atoms, 12×12×12 k-mesh, 3 steps): 18 to 58 min each on 16 vCPUs, summing to 2.3 h.", "Together these used 37 vCPU-hours."]}}